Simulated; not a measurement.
{"formula": "K3OsN3", "space_group": "Cmcm", "property": "Mössbauer parameters", "of": {"nucleus": "189Os"}, "method": {"name": "r²SCAN", "program": "dft", "known_error": "These runs use's own PAW data, which differ from the ground state's."}, "notes": ["The parameters are for atoms at rest. Velocities are for the γ ray of 36.2 keV. The coupling is eQVzz, for the ground level's tabulated quadrupole moment Q of +860 mb (Stone, IAEA, INDC(NDS)-0833, 2021).", "The isomer shift is against a source of ¹⁸⁹Ir, from the density at the nucleus by a straight line that is fitted to the measured shifts of 5 sites. So few sites, none of them in an alloy, make the known error itself unsure, and three of them are complex ions, which we calculated in salts of our own choice. We haven't compared this nucleus's calculated couplings with measured ones.", "Spin–orbit coupling is left out, which can move the gradients at and beside Os. In our tests it moved some heavy elements' by next to nothing, and Bi's in Bi₂Se₃ by over half.", "The remaining notes are on the crystal's structure and ground state.", "The gap in r²SCAN is typically 20 to 30% too narrow, by our tests."], "values": {"sites": {"Os": {"isomer_shift_mm_per_s": -4.18, "quadrupole_coupling_mm_per_s": 45.46, "Vzz_1e21_V_per_m2": 63.8, "asymmetry": 0.17, "Vzz_axis": "along c"}}}, "structure": {"cell": {"a": 9.229, "b": 11.442, "c": 5.748}, "sites": [["K", "4c", 0, 0.1068, 0.25], ["K", "8g", 0.1983, 0.3864, 0.25], ["Os", "4c", 0, 0.7071, 0.25], ["N", "4c", 0, 0.8611, 0.25], ["N", "8g", 0.1669, 0.6333, 0.25]], "relaxed_in": "r²SCAN", "starting_structure": "a guess, made by putting other elements into another crystal's structure, and relaxing or resizing it with learned potentials"}, "ground_state": {"method": "r²SCAN", "program": "dft", "energy_above_hull_meV_per_atom": 0, "magnetic_order": "none"}, "notes_on_the_results": {"notes": ["By Löwdin's projections in the DFT code, Os's d orbitals hold 6.16 electrons, and dxy + dx²−y² − (dxz + dyz)/2 − dz² is −0.52, with z along the axis of Vzz. These counts move charge from anions to cations, so they compare only between sites with like neighbours, and to about 0.03 electron. A positive imbalance makes Vzz more positive, but uneven p orbitals, which aren't counted, often outweigh it."]}, "run_times": {"this_property": ["r²SCAN single point with electric field gradients (14 atoms, 128 k-points): 35 s on 4 vCPUs (Intel Xeon).", "r²SCAN single point (14 atoms, 128 k-points): 22 s on 4 vCPUs (Intel Xeon).", "Together these used 3.8 vCPU-minutes."]}}